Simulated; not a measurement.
{"formula": "BaSrMgPd", "space_group": "R3m", "property": "plasma frequency and Fermi velocity", "method": {"name": "r²SCAN+rVV10", "program": "The DFT code and BoltzTraP2 26.3.1", "known_error": "In our tests on 28 metals, its plasma frequencies missed the measured ones by 13% in the median and were mostly too high, most of all in the magnets Fe and FeSn, at 1.7 and 2.6 times the measured."}, "notes": ["BoltzTraP2 interpolated the bands from 198 irreducible k-points. The sums over the Fermi surface are at 300 K, without spin–orbit coupling. The plasma frequency is Drude's, unscreened. All electrons are taken to have one mean free path λ, which isn't calculated. Correlations that make electrons heavier are left out.", "These are the figures of the magnetic order that is given, and can change much with that order."], "values": {"plasma_frequency_eV": 2.41, "rms_fermi_velocity_1e5_m_per_s": 4.37, "resistivity_times_mean_free_path_1e-16_ohm_m2": 41.2, "lowest_plasma_frequency_eV": 1.24, "highest_plasma_frequency_eV": 2.82, "resistivity_times_mean_free_path_along_best_axis_1e-16_ohm_m2": 31.9, "resistivity_times_mean_free_path_along_worst_axis_1e-16_ohm_m2": 99.1}, "structure": {"cell": {"a": 4.597, "c": 24.654}, "sites": [["Ba", "3a", 0, 0, 0], ["Sr", "3a", 0, 0, 0.1793], ["Mg", "3a", 0, 0, 0.7608], ["Pd", "3a", 0, 0, 0.426]], "relaxed_in": "r²SCAN+rVV10", "starting_structure": "a calculated one from the Alexandria database"}, "ground_state": {"method": "r²SCAN+rVV10", "program": "dft", "energy_above_hull_meV_per_atom": null, "magnetic_order": "antiferromagnetic"}, "notes_on_the_results": {"notes": ["The plasma frequency is 2.82 eV in the ab plane and 1.24 along c, with a root mean square of 2.41. On their own k-mesh, these sums have 0.44 states per eV and atom at the Fermi level.", "The resistivity times λ is 31.9 × 10⁻¹⁶ Ω m² in the ab plane and 99.1 along c, with a harmonic mean of 41.2.", "The remaining notes are on the crystal's structure and ground state.", "The spin density's absolute value adds up to 0.74 μB per formula unit, and the moments within atomic spheres, without their signs, to 0.08. Before it's relaxed, this state lies 6.0 meV per atom below the one without spin. DFT often gives a metal weak moments that the real one lacks, so this one's may not be real.", "The energy above the hull has no value, since the competing phases weren't searched for spins that no one atom holds, which could lower them too. The crystal's state without spin lies at least 77 meV per atom above the hull, by our list of measured and predicted phases in the same method, and perhaps much more."]}, "run_times": {"this_property": ["r²SCAN+rVV10 single point with band energies, 2 runs (8 atoms, 968 k-points, spin-polarised): 3.0 min (bands at 88 k-points) and 3.1 min (bands at 30 k-points) on 4 vCPUs (Intel Xeon).", "r²SCAN+rVV10 single point with band energies, 3 runs (8 atoms, 968 k-points, spin-polarised): from 2.3 min (bands at 198 k-points) to 4.5 min (bands at 320 k-points) on 16 vCPUs (Intel Xeon), summing to 10 min.", "BoltzTraP2, band interpolation and Boltzmann transport, 3 runs (8 atoms, 10 bands): from 5 s (30 irreducible k-points) to 9 s (198 irreducible k-points) on 4 vCPUs, summing to 19 s.", "Together these used 3.1 vCPU-hours."]}}